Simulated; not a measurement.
{"film": "amorphous InGaZnO₄ (cooled at 3 K/ps)", "defect": "one H in an oxygen vacancy", "method": "Plane-wave PAW DFT in VASP 6.6.1, with the potentials In_d, Ga_d_GW, Zn, O and H, at 450 eV, in a periodic amorphous cell of about 72 metal atoms, made self-consistent at the one k-point (¼, ¼, ¼). Each run begins with a rough one in PBEsol, which in a charged cell gives a BRMIX warning, as it starts from neutral atoms. Every run is a single point at a structure that r²SCAN relaxed in our DFT code, in a cell that a learned potential had quenched. A defect's structure is a minimum from a search about one site. It needn't be the lowest there, nor its charge the stable one. The cell has one defect for about 100 O, and a uniform background cancels any charge. Its O are matched to the perfect film's by the least movement, which also names any vacant site, and a distance from the defect is from the nearest of that site and its H. r²SCAN and LAK are meta-GGAs, and HSE06 is a screened hybrid. A shift is a core electron's binding energy, as XPS sees it, less its element's mean in the perfect cell. An initial-state shift has no hole, and is that of the depth of r²SCAN's 1s level, for the metals too. A shift with the hole comes from the cost in total energy of taking an electron from one atom's O 1s, In 3d, Ga 2p or Zn 2p shell and out of the cell, while the valence electrons relax, without spin, and the atoms and the other core electrons are held. That cost less the 1s level's depth is set against its mean over eight O, or two atoms of that metal, drawn at random from the perfect cell, and the difference is added to the initial-state shift. A defect's cell is aligned with the perfect one on the levels of the half of the atoms that lie furthest from the defect. The atoms described are any hydroxyl's O, the nearest metal to any H on metal and, where electrons are trapped, the nearby metal or pair of metals whose spheres gain most s electrons in r²SCAN. Beside an H, those must also match the metals that hold the electrons in our DFT code. If that leaves no O or no metal, the most changed one is added, which is that within 4 Å whose 1s level the defect moves most, up or down. In, Ga and Zn count as bonded to O within 2.65, 2.35 and 2.5 Å, and to H within 2.45, 2.2 and 2.25, and H to O within 1.3.", "film's_making": "The film is modelled by 8 cubic, periodic and stoichiometric cells of 168 atoms, with no surface and no hydrogen of their own. A learned potential cooled each from a melt, at 3 K/ps from 1,900 to 700 K, at no pressure. r²SCAN relaxed the cells to zero pressure, though a cube keeps a shear stress of about 1 GPa, and aged them: it put a vacancy (neutral, and +2) or a proton at each O, or a hydride beside each metal atom, relaxed, undid that and relaxed again, and kept any form that was over 0.04 eV lower with no O–O or metal–metal bond. A wider search can still find lower ones. A sputtered or ALD film isn't made so, and its structure may differ.", "known_errors": "An initial-state shift can have the wrong sign beside a defect: in our first 450 or so defects, r²SCAN's hole added 0.4 to 1.0 eV at a hydroxyl, and took 0.3 to 1.0 eV from a metal with trapped electrons, 0.2 ± 0.1 from a hydride's metal and 0.1 ± 0.2 from an O beside a vacancy. Beside a charged defect that was alone, with no free carriers, the shifts would be roughly 0.2 eV higher for each positive charge and lower for each negative one, which can be 100% of them, and that isn't added. The few drawn atoms leave the zero of the shifts with a hole unsure by about 0.04 eV, or 8% of a shift of 0.5 eV. In five defects' cells, a cutoff of 600 eV or four k-points moved r²SCAN's shifts by at most 0.01 eV, or 2% of their mean size. Between gases, such shifts were within about 5% of those of PySCF with all electrons, though each metal had only two or three gases. No larger cell was tried, and no second code has repeated a film.", "lab_check": "Against hydroxyls' measured O 1s shifts in eight crystalline hydroxides and oxyhydroxides, r²SCAN's were 14% (0.16 eV) off on average, mostly too small, which passes our bar of 25%. LAK's and HSE06's were 12% off. In amorphous InGaZnO₄, ZnGa₂O₄ and ZnAl₂O₄, seven separations of O 1s from a metal's line, less the same in that metal's own oxide, were 92% (0.23 eV) off in r²SCAN, which misses that bar, though the sources themselves scatter by 0.1 to 0.3 eV. The shifts of metal–metal bonds in GaSe and InSe had the right sign and were 33% too small, but are too few for a test. No shift at a vacancy or a hydride was checked.", "series": "XPS shifts: single H atoms in oxygen vacancies in amorphous InGaZnO₄ (cooled at 3 K/ps)", "cell": {"name": "cell 3, site 85, from a later search", "atoms_with_no_defect": "In24 Ga24 Zn24 O96", "side_Å": 12.85, "film's_density_g/cm³": 5.88}, "charge": "−1", "hydrogen_is": "H on metal", "metals_about_the_vacant_site_in_the_perfect_film": "Ga2Zn2", "atoms_within_4_Å_of_the_defect_or_described_below,_by_their_numbers_in_this_cell,_xyz_in_Å": "the vacant site: -0.36 -1.76 -0.50; H 167: 0.00 0.00 0.00; Ga 40: -0.35 -3.39 -0.40; Zn 59: 0.90 -0.43 -1.31; Zn 50: -1.29 -1.76 -1.95; Zn 70: -1.01 1.32 0.90; Ga 25: -1.54 -1.62 1.66; O 138: -2.38 -0.10 1.00; O 85: -1.59 -3.38 1.14; O 129: 2.03 1.22 -1.31; O 90: 1.35 -3.68 0.52; O 87: 0.25 1.38 2.41; O 157: -3.10 -1.55 -1.18; O 102: -0.01 -0.48 -3.09; O 159: -0.50 2.91 -0.11; O 151: 0.03 -1.42 2.63; Ga 35: 1.38 -0.04 2.66; O 117: 2.68 -1.60 -1.33; O 135: 2.77 -0.61 1.54; O 82: -0.55 -4.83 -1.54; O 163: -2.75 1.23 -1.63; Ga 39: 2.86 -3.23 -0.49; In 19: 3.55 0.20 -0.42; O 153: -1.52 -2.70 -3.77; Ga 38: -3.63 0.13 -0.42; Zn 66: -3.78 -3.18 -0.51; In 13: 1.34 3.14 -1.45; O 94: -0.13 2.65 -2.87; Zn 52: -1.79 2.99 -1.77; O 93: -2.40 2.21 2.30", "about_this_form": ["In r²SCAN this form's highest filled level lies over the conduction edge or within 0.3 eV of it, so in a larger cell the band may take its electrons.", "Its H is bonded as at charge +1, and metals nearby trap the two further electrons. Except in Ga-rich films with no In, such forms nearly always lie over their site's form at +1 in HSE06, even with the Fermi level at the conduction edge."], "atoms": [{"line": "O 1s of atom 82", "is": "the most changed O within 4 Å", "neighbours_(and_how_many_O_each_metal_has)": "Ga at 1.84 Å (3 O), Ga at 1.85 Å (5 O), In at 2.24 Å (6 O)", "from_the_defect_Å": 3.25, "in_the_perfect_film": "Ga at 1.79 Å (4 O), Ga at 1.89 Å (5 O), In at 2.25 Å (6 O)", "moved_from_there_Å": 0.2, "initial-state_shift_in_r²SCAN_eV": -0.69, "of_which_the_change_from_the_perfect_film_eV": -0.36, "shift_with_the_hole_eV": {"r²SCAN": -0.78, "LAK": -0.79, "HSE06": -0.83}}, {"line": "Zn 2p of atom 59", "is": "the nearest metal to an H on metal", "neighbours": "O at 1.99, 2.00 and 2.13 Å; H at 1.65 Å; nearest metal Zn at 2.64 Å", "from_the_defect_Å": 1.65, "in_the_perfect_film": "O at 1.94, 1.98, 1.99 and 2.01 Å; nearest metal Zn at 2.76 Å", "moved_from_there_Å": 0.31, "initial-state_shift_in_r²SCAN_eV": 0.32, "of_which_the_change_from_the_perfect_film_eV": 0.39, "shift_with_the_hole_eV": {"r²SCAN": -0.19, "LAK": -0.25, "HSE06": -0.22}}, {"line": "Ga 2p of atom 40", "is": "a metal with a share of the trapped electrons", "neighbours": "O at 1.84, 1.96 and 1.97 Å; nearest metal Zn at 2.44 Å", "from_the_defect_Å": 1.64, "in_the_perfect_film": "O at 1.79, 1.86, 1.88 and 1.89 Å; nearest metal Ga at 2.80 Å", "moved_from_there_Å": 0.34, "s_electrons_gained_in_r²SCAN": 0.12, "initial-state_shift_in_r²SCAN_eV": -0.2, "of_which_the_change_from_the_perfect_film_eV": -0.23, "shift_with_the_hole_eV": {"r²SCAN": -0.75, "LAK": -0.76, "HSE06": -0.79}}, {"line": "Zn 2p of atom 50", "is": "a metal with a share of the trapped electrons", "neighbours": "O at 1.98, 2.06 and 2.13 Å; nearest metal Ga at 2.44 Å", "from_the_defect_Å": 1.72, "in_the_perfect_film": "O at 1.93, 2.03, 2.04 and 2.05 Å; nearest metal Zn at 2.76 Å", "moved_from_there_Å": 0.43, "s_electrons_gained_in_r²SCAN": 0.08, "initial-state_shift_in_r²SCAN_eV": 0.56, "of_which_the_change_from_the_perfect_film_eV": 0.29, "shift_with_the_hole_eV": {"r²SCAN": -0.1, "LAK": -0.15, "HSE06": -0.16}}], "other_atoms_within_4_Å": {"columns": "the atom (and its neighbours), its distance from the defect in Å, its initial-state shift in r²SCAN, and the change in that from the perfect film, in eV", "rows": ["Zn 70 (4 O and 1 H, was 4 O) 1.89 -0.18 0.13", "Ga 25 (4 O, was 5 O) 2.46 0.16 0.23", "O 138 (InGa2Zn) 2.59 0.23 0.21", "O 85 (Ga2Zn) 2.61 0.21 0.11", "O 129 (In2Zn) 2.71 -0.74 -0.31", "O 90 (Ga3) 2.77 0.53 -0.18", "O 87 (InGaZn2) 2.79 -0.16 -0.04", "O 157 (GaZn2) 2.83 -0.52 -0.17", "O 102 (GaZn3) 2.91 0.16 -0.19", "O 159 (InGaZn2) 2.96 0.09 -0.01", "O 151 (InGa2) 2.99 -0.01 0.24", "Ga 35 (5 O) 3.00 0.13 0.10", "O 117 (InGaZn2) 3.15 0.07 -0.09", "O 135 (InGa2Zn) 3.23 0.19 0.07", "O 163 (InGaZn) 3.43 -0.12 -0.10", "Ga 39 (4 O) 3.55 0.21 -0.06", "In 19 (6 O) 3.58 -0.18 -0.06", "O 153 (InGaZn2) 3.59 0.17 -0.11", "Ga 38 (5 O) 3.66 -0.09 -0.06", "Zn 66 (4 O) 3.70 0.26 0.01", "In 13 (6 O) 3.71 0.11 -0.14", "O 94 (InGaZn) 3.91 -0.39 -0.14", "Zn 52 (5 O) 3.91 -0.41 -0.14", "O 93 (In2Zn2) 3.99 -0.85 -0.25"]}, "initial-state_shifts_in_r²SCAN_of_the_cell's_95_O": {"mean_change_from_the_perfect_film_of_the_16_within_4_Å_eV": -0.08, "greatest_eV": {"here": 0.96, "at_the_same_sites_in_the_perfect_film": 1.07}, "number_over_+0.8_eV": {"here": 1, "at_the_same_sites_in_the_perfect_film": 1}}, "rough_addition_to_the_shifts_beside_the_defect_if_it_were_alone,_with_no_background_or_free_carriers,_as_a_point_charge_in_the_film's_calculated_static_permittivity_eV": -0.2, "mean_seconds_for_one_hole_on_16_vCPUs,_with_the_last_two_starting_from_r²SCAN's_orbitals": {"the start in PBEsol": 247, "r²SCAN": 408, "LAK": 463, "HSE06": 2458}, "run_times": ["r²SCAN ground state, with core levels and field gradients, in VASP, 2 runs (168 atoms): 716 to 847 s each on 16 vCPUs (AMD EPYC, Intel Xeon).", "single points with a core hole in r²SCAN, then LAK, then HSE06, in VASP, 4 runs (168 atoms): 3,392 to 3,774 s each on 16 vCPUs (AMD EPYC, Intel Xeon).", "LAK ground state, with core levels and field gradients, in VASP (168 atoms): 688 s on 16 vCPUs (Intel Xeon).", "HSE06 ground state, with core levels and field gradients, in VASP (168 atoms): 3,338 s on 16 vCPUs (AMD EPYC)."]}